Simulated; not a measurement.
{"formula": "PtBi", "space_group": "P6_3/mmc", "property": "optical response and colour of a metal", "method": {"name": "r²SCAN", "program": "dft", "known_error": "In our tests on 21 metals, its reflectance near 633 nm missed the measured one by 4 percentage points in the median, but by 19 to 28 in copper, TiN and AuAl₂, and in an earlier test by 38 in VN."}, "notes": ["The spectrum is that of independent particles, without local fields or spin–orbit coupling. The free electrons' damping isn't calculated, but taken as 0.1 eV. The transitions between bands are smeared by 0.1 eV, and their lifetimes, which would smooth peaks and dips, are left out.", "A reflectance is a flat surface's at normal incidence, and the colour is that of its mirror reflection in daylight. They and ε are means over polarisations. The film is free-standing and has that mean ε, and the sunlight is AM1.5G. The sphere is far smaller than the wavelength, and a value for a range is a mean over photon energy.", "The lowest plasmon is taken as the first energy at which ε₁ rises through zero with an ε₂ under 2, or under 5 if that zero is sharp. The strongest peak of energy loss can lie far higher. Over 8 eV ε₁ often grazes zero, so the plasmon can be many eV wide, and another zero could have counted. Its energy hasn't been tested against measurement."], "caution": "The crystal's structure or ground state is in some doubt; see the notes after the results.", "structure": {"cell": {"a": 4.38, "c": 5.539}, "sites": [["Pt", "2a", 0, 0, 0], ["Bi", "2c", "1/3", "2/3", 0.25]], "relaxed_in": "r²SCAN", "starting_structure": "a measured one from the Crystallography Open Database"}, "values": {"unscreened_plasma_energy_of_free_electrons_eV": 7.2, "least_unscreened_plasma_energy_over_polarisations_eV": 6.52, "polarisation_of_plasmon_and_onset": "across c", "lowest_plasmon_eV": 13.2, "interband_onset_eV": null, "reflectance_percent": {"450 nm": 59, "550 nm": 68, "633 nm": 71, "650 nm": 71}, "permittivity_at_633_nm": {"ε1": -16, "ε2": 23}, "interband_ε2": {"0.5 eV": 42, "0.75 eV": 39, "1 eV": 34, "1.25 eV": 30, "1.5 eV": 25, "2 eV": 21, "3 eV": 11, "5 eV": 7.1}, "plasmonic_quality_−ε1/ε2_at_633_nm": 0.72, "colour_CIELAB": {"L*": 86, "a*": 0, "b*": 8, "C*": 8}, "sunlight_absorbed_by_an_opaque_piece_percent": 29, "daylight_through_a_10_nm_film_percent": 23, "width_of_hyperbolic_range_eV": 0.0, "absorption_of_a_small_sphere_in_water_um2_per_um3": {"400 to 700 nm": 17, "700 to 1350 nm": 3.7}, "mean_interband_ε2_from_800_to_2500_nm": 34}, "ground_state": {"method": "r²SCAN", "program": "dft", "energy_above_hull_meV_per_atom": 0, "magnetic_order": "none"}, "notes_on_the_results": {"notes": ["The free electrons' plasma energy is 7.20 eV (7.5 across c and 6.5 along c). The plasmon is given for light polarised across c, where the crystal conducts best. With the transitions between bands, the lowest plasmon lies at 13.20 eV, where that polarisation's ε₁ rises through zero and ε₂, with the free electrons' part, is 1.5.", "For light polarised across c, the ε₂ of the transitions between bands is already over 1 at 0.3 eV, the lowest energy that is looked at, so no onset is given. A clear window, in which it stays under 1 just above the plasmon, is looked for only where the plasmon lies under 5 eV.", "The absorption of a small sphere of it in water has no strong, clear peak between 0.5 and 5 eV, but rises to 75 μm² per μm³ by 5 eV. The sphere's plasmon needs ε₁ near −3.5 and a small ε₂.", "From 3.53 eV to 3.92 eV, ε₁ is negative for one polarisation and positive for another. But to count as hyperbolic it has to be larger in size than ε₂ in both, and no such range is 0.05 eV wide. Within that stretch it comes nearest at 3.72 eV, where ε is −5.3 + 10i across c and 0.65 + 9.3i along c.", "The remaining notes are on the crystal's structure and ground state.", "Learned potentials relaxed some other structures of this formula and put them higher, and DFT didn't calculate them, so one may still be lower."]}, "run_times": {"this_property": ["r²SCAN single point with independent-particle optics (4 atoms, 800 k-points, 37 empty bands): 6.1 min on 4 vCPUs (AMD EPYC)."]}}